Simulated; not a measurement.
{"formula": "Gd2S3", "space_group": "Pnma", "property": "band gap", "method": {"name": "HSE06, without phonons or spin–orbit coupling", "program": "dft", "known_error": "In our tests on 150 semiconductors to which it gave 1 to 4 eV, HSE06 missed the measured gap by 0.3 eV on average, and was up to about 1 eV too narrow in ionic ones."}, "notes": ["HSE06 with spin–orbit coupling isn't set up here for magnets.", "Coordinates of k are in the reciprocal axes of the conventional cell.", "The remaining notes are on the crystal's structure and ground state.", "r²SCAN can choose the wrong magnetic order, or give one to a crystal that really has none."], "structure": {"cell": {"a": 7.373, "b": 3.939, "c": 15.319}, "sites": [["Gd", "4c", 0.1412, 0.25, 0.2048], ["Gd", "4c", 0.2657, 0.25, 0.9572], ["S", "4c", 0.0107, 0.25, 0.3922], ["S", "4c", 0.1504, 0.25, 0.7813], ["S", "4c", 0.3754, 0.25, 0.5677]], "relaxed_in": "r²SCAN", "starting_structure": "a measured one from the Crystallography Open Database"}, "values": {"band_gap_eV": 1.53, "gap_type": "indirect", "valence_top_at": "zone-boundary point k = (0.5, 0, 0)", "conduction_bottom_at": "Γ", "least_direct_gap_eV": 1.56, "least_direct_gap_at": "Γ", "band_gap_with_spin_orbit_eV": null}, "measured": ["Measured on Gd2S3 (phase not stated): band gap 2.55 eV."], "ground_state": {"method": "r²SCAN", "program": "dft", "energy_above_hull_meV_per_atom": 0, "band_gap_eV": 1.06, "magnetic_order": "antiferromagnetic"}, "run_times": {"this_property": ["HSE06 single point with band energies (20 atoms, 24 k-points, bands at 2 k-points, spin-polarised): 2.6 min on 16 vCPUs (AMD EPYC).", "PBEsol+U single point (20 atoms, 8 k-points, spin-polarised): 19 s on 4 vCPUs (AMD EPYC).", "HSE06 single point (20 atoms, 24 k-points, spin-polarised): 6.8 min on 16 vCPUs (AMD EPYC).", "Together these used 2.5 vCPU-hours."]}}